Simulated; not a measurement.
{"formula": "C7H13Cl2N3O2", "space_group": "P2_1", "property": "orbital make-up of the electronic states", "method": {"name": "r²SCAN+rVV10, with Löwdin's projections of the states", "program": "our DFT code", "known_error": "In our tests on 61 crystals, our DFT code and VASP agreed within 0.05 eV on a centre and 1 point on a share nine times in ten, but another choice of orbitals often changes a share by 10 to 60% of itself, and typically moves a centre by 0.1 eV, or by 0.3 for an early metal's d and 0.7 for a metal's p."}, "notes": ["Our DFT code projects the states on free atoms' orbitals, made orthogonal by Löwdin's method, and our own script averages over energy, so counts and shares are approximate.", "A shell's centre is the mean energy of the middle 80% of its filled states, over all its element's atoms, and its marks are the means around their 10% and 90% points. Its count includes its share of the bonds, so a formally empty shell has one too.", "Energies are from the valence-band top, and states are counted down to −12 eV. A shell may have gaps between its marks, so its centre is a mean and needn't be a level. Weight in a distant band can pull a mark far out, and the centre too.", "The shares of the highest filled and the lowest empty state are means over any states that are degenerate with them. Those within 0.3 eV can differ, since a flatter band nearby can outweigh that state.", "The rest of the states lies in shells that aren't named, such as most elements' outer s, or in no orbital, as between the atoms.", "The remaining notes are on the crystal's structure and ground state.", "In a crystal of molecules, the gap in r²SCAN+rVV10 was typically 35 to 45% narrower than by G₀W₀ in our tests."], "caution": "Some of these results are doubtful; see the notes after them.", "structure": {"cell": {"a": 8.214, "b": 6.837, "c": 9.307, "beta": 94.08}, "sites": [["C", "2a", 0.0421, 0, 0.2578], ["C", "2a", 0.0532, 0.309, 0.769], ["C", "2a", 0.1919, 0.9693, 0.3535], ["C", "2a", 0.2153, 0.3455, 0.8522], ["C", "2a", 0.3408, 0.9203, 0.5582], ["C", "2a", 0.3516, 0.9594, 0.3234], ["C", "2a", 0.3542, 0.3771, 0.0791], ["H", "2a", 0.03, 0.0494, 0.8804], ["H", "2a", 0.038, 0.6053, 0.6946], ["H", "2a", 0.104, 0.7265, 0.0708], ["H", "2a", 0.0763, 0.0606, 0.1557], ["H", "2a", 0.0813, 0.2464, 0.6659], ["H", "2a", 0.0832, 0.9369, 0.552], ["H", "2a", 0.1302, 0.6045, 0.2323], ["H", "2a", 0.3241, 0.3616, 0.1905], ["H", "2a", 0.3728, 0.8978, 0.6715], ["H", "2a", 0.4081, 0.9693, 0.2229], ["H", "2a", 0.4032, 0.5219, 0.0588], ["H", "2a", 0.4411, 0.2665, 0.0499], ["H", "2a", 0.4337, 0.4233, 0.5328], ["O", "2a", 0.2013, 0.3511, 0.9938], ["O", "2a", 0.3407, 0.3695, 0.7945], ["N", "2a", 0.046, 0.6648, 0.1564], ["N", "2a", 0.1893, 0.9432, 0.5], ["N", "2a", 0.441, 0.93, 0.4522], ["Cl", "2a", 0.1843, 0.4511, 0.431], ["Cl", "2a", 0.2253, 0.8621, 0.9082]], "relaxed_in": "r²SCAN+rVV10", "starting_structure": "a measured one from the Crystallography Open Database"}, "values": {"filled_shells": {"C 2p": {"electrons_per_atom": 2.6, "centre_eV": -5.19, "lower_mark_eV": -9.2, "upper_mark_eV": -1.2}, "H 1s": {"electrons_per_atom": 0.6, "centre_eV": -5.99, "lower_mark_eV": -10.1, "upper_mark_eV": -2.8}, "O 2p": {"electrons_per_atom": 4.4, "centre_eV": -3.66, "lower_mark_eV": -7.4, "upper_mark_eV": -0.9}, "N 2p": {"electrons_per_atom": 3.7, "centre_eV": -6.56, "lower_mark_eV": -10.6, "upper_mark_eV": -2.1}, "Cl 3p": {"electrons_per_atom": 5.7, "centre_eV": -0.52, "lower_mark_eV": -1.0, "upper_mark_eV": -0.2}}, "shares_within_0.3_eV_of_the_valence_band_top_percent": {"Cl 3p": 57, "C 2p": 35, "O 2p": 4, "N 2p": 2, "H 1s": 1, "the rest": 1}, "shares_within_0.3_eV_of_the_conduction_band_bottom_percent": {"C 2p": 54, "N 2p": 27, "O 2p": 8, "H 1s": 2, "the rest": 8}, "shares_of_the_highest_filled_state_percent": {"Cl 3p": 49, "C 2p": 44, "N 2p": 3, "O 2p": 3, "H 1s": 1, "the rest": 1}, "shares_of_the_lowest_empty_state_percent": {"C 2p": 54, "N 2p": 24, "O 2p": 11, "H 1s": 2, "Cl 3p": 1, "the rest": 9}}, "ground_state": {"method": "r²SCAN+rVV10", "program": "our DFT code", "energy_above_hull_meV_per_atom": 182, "magnetic_order": "none"}, "notes_on_the_results": {"notes": ["What a shell has below the lowest energy that is counted, as in the 2s bands of N, O and F, is left out, so its count can be short. That limit may run through a band here, so the marks and centres of H 1s and N 2p may depend on it.", "The remaining notes are on the crystal's structure and ground state.", "Its volume ends 6% smaller than in the measured structure from which it began. The calculation leaves out thermal and zero-point expansion."]}, "run_times": {"this_property": ["Our DFT code, r²SCAN+rVV10 single point with density of states (54 atoms, 36 k-points, 336-point k-mesh for the density of states): 2.0 min on 16 vCPUs (AMD EPYC)."]}}